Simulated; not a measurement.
{"material": "amorphous ZrO₂", "defect": "interstitial K", "method": "These results are calculated by density functional theory, in the hybrid HSE06 unless a key names another functional. The film is modelled by 6 periodic cells, with no surface, which were chosen from 12 for a low energy and a wide gap. First the learned potential PET-MAD-S 1.6 quenched them from the melt at about 70 K/ps, with springs to keep hot anions from pairing. r²SCAN then aged each by keeping whichever of over 100 local disturbances lowered it, and r²SCAN+rVV10 relaxed it to zero stress. Plain r²SCAN then relaxed its atoms once more. Each site is a random hollow of a cell. The film only relaxes about the defect, and isn't melted or annealed with it, so an impurity that was there during growth may be bonded otherwise. The search can move the defect by a bond or more, and to another place at each charge. Our plane-wave PAW DFT code relaxed each charge at fixed volume and spin, first in r²SCAN (500 eV) from distorted starts and from the neighbouring charges' structures, and then in HSE06 (450 eV) from the best of those, at Γ. Spin–orbit coupling and zero-point motion are left out. Charged cells have Kumagai and Oba's correction, and vertical levels that of Gake et al., both in our own code, with the film's dielectric constants from perturbation theory in r²SCAN, at Γ in one to three of its cells.", "known_error": "In our tests, mostly on vacancies, H and main-group guests in oxides and nitrides, a site's thermodynamic level in HSE06 moved by 0.05 eV in VASP at the same structures (root mean square), by 0.2 in a cell four times as large, and by 0.2 with 60% more starts, which moved a mean of six sites by 0.1. Most hardly moved, and a few by 1 eV or more. Those starts moved HSE06's vertical levels by 0.4 eV, and formation energies in both HSE06 and r²SCAN by 0.2, apart from two sites in Si₃N₄. Where we compared them, HSE06's gaps of such cells lay from about 1.5 eV under measured ones (SiO₂ and AlN) to about 1 over (Nb₂O₅), so whether a level near an edge is in a real film's gap isn't settled.", "check_against_measurements": "In HSE06, eleven vertical levels in amorphous oxides were 0.9 eV from measured absorption, photoemission and detrapping energies (root mean square), which misses our bar of 0.6, though an absorption also has the attraction that these leave out. The error in a change was 1.2 eV, against 2.1 for predicting none. HSE06's thermodynamic levels in two silicate glasses failed against redox potentials in melts: under 80% of pairs were in order, and changes were worse than predicting none. A melt compensates each charge and these cells don't, and the errors follow the defect's charge, by about 1 eV for each unit.", "definitions": "A level is the Fermi level at which two relaxed charges are equal in energy, whatever barrier lies between them. A vertical level keeps the atoms of its first charge, and has no attraction between electron and hole. Each method's edges are its own highest filled and lowest empty levels of the same cell with nothing added. They can be tail states, and they and the film's own traps can lie on the miscoordinated atoms that a fast quench leaves. U is the level at which a charge gains an electron less that at which it loses one. It is given only at sites where every carrier is on or beside the defect, and the spin on the K changes in both steps with no bond between anions made or broken, so its mean needn't be the difference of the mean levels. A carrier counts as spread if under about half of it lies in a sphere of 15 atoms' volume. So small a cell can't hold a shallow, hydrogen-like state. A state with no unpaired electron is spin-restricted. Each method has its own state of each charge, which is the lowest that it found, except that one with a spread carrier has to be 0.7 eV lower to count, and one with a carrier trapped elsewhere 0.5 eV. Charges that weren't tried can be lower, as the film itself can trap further carriers. A bond is any contact within 0.45 Å of the covalent radii's sum that no third atom bridges at over 80°. Formation energies have the Fermi level at the method's own valence edge, and exchange atoms with bcc K. They leave out what the glass itself gained, where undoing the defect shows a gain. If the K held all the change, its formal valence would be the charge. An atom's spin or share is that in its Voronoi cell.", "charges_tried": ["+1", "0"], "site": "2 of 6", "place_angstrom": [8.63, 1.64, 0.92], "the_host_cells_atoms_by_number_of_bonds_in_r2scan": {"O": {"2": 3, "3": 43, "4": 26}, "Zr": {"5": 1, "6": 15, "7": 16, "8": 4}}, "structure_before_relaxing_made_from_the_r2scan_host": {"lattice_angstrom": [[10.861, 0.151, -0.11], [0.15, 10.76, 0.045], [-0.113, 0.045, 11.464]], "positions_angstrom": {"O1": [0.73, 4.31, 7.29], "O2": [6.19, 6.11, 2.67], "O3": [8.78, 1.59, 7.95], "O4": [4.35, 8.71, 2.46], "O5": [4.2, 3.57, 3.59], "O6": [9.13, 3.8, 9.23], "O7": [7.6, 9.47, 9.8], "O8": [1.07, 7.69, 3.89], "O9": [5.86, 8.81, 6.15], "O10": [7.68, 1.45, 10.52], "O11": [7.83, 4.8, 4.19], "O12": [6.76, 4.52, 10.33], "O13": [4.13, 9.44, 11.27], "O14": [4.54, 1.29, 11.32], "O15": [1.92, 7.58, 10.97], "O16": [0.41, 2.26, 9.18], "O17": [2.06, 2.89, 0.31], "O18": [6.11, 3.83, 1.19], "O19": [1.89, 5.22, 5.14], "O20": [6.24, 3.5, 5.52], "O21": [0.19, 0.56, 0.43], "O22": [4.6, 7.07, 7.99], "O23": [7.41, 7.14, 4.8], "O24": [0.77, 10.2, 3.79], "O25": [3.66, 10.44, 4.67], "O26": [0.07, 10.2, 6.84], "O27": [3.08, 10.4, 7.68], "O28": [3.69, 4.33, 6.91], "O29": [3.76, 1.9, 5.94], "O30": [10.2, -0.07, 9.42], "O31": [2.92, 2.02, 8.66], "O32": [1.68, 2.32, 4.25], "O33": [6.6, 6.89, 9.81], "O34": [0.8, 1.76, 6.66], "O35": [5.22, 6.02, 5.3], "O36": [10.17, 5.62, 4.28], "O37": [10.24, 1.79, 2.98], "O38": [8.07, 9.63, 7.39], "O39": [2.84, 6.3, 2.16], "O40": [9.06, 10.29, 1.9], "O41": [8.75, 6.04, 10.92], "O42": [6.71, 9.46, 3.83], "O43": [2.85, 5.44, 9.22], "O44": [2.15, 10.86, 10.16], "O45": [7.63, 2.49, 3.04], "O46": [9.8, 7.99, 6.16], "O47": [0.65, 5.04, 10.47], "O48": [8.58, 4.92, 1.79], "O49": [0.96, 8.74, 9.03], "O50": [7.55, 6.92, 7.42], "O51": [1.6, 6.89, 7.17], "O52": [6.26, 4.65, 7.89], "O53": [5.37, 1.07, 2.92], "O54": [9.03, 4.99, 6.86], "O55": [10.57, 6.73, 1.85], "O56": [10.1, 6.87, 8.51], "O57": [10.09, 3.06, 0.39], "O58": [6.09, 0.96, 6.67], "O59": [9.24, 8.35, 3.64], "O60": [0.41, 4.04, 2.4], "O61": [6.71, 10.44, 1.16], "O62": [7.72, 7.58, 1.28], "O63": [10.16, 8.82, 0.2], "O64": [8.83, 10.87, 4.72], "O65": [4.8, 6.33, 11.43], "O66": [9.67, 2.81, 5.3], "O67": [4.3, 3.73, 10.22], "O68": [3.55, 7.81, 4.91], "O69": [1.77, 8.99, 1.58], "O70": [2.76, 0.76, 2.15], "O71": [5.67, 1.89, 8.96], "O72": [5.43, 10.08, 8.53], "Zr73": [6.92, 5.76, 0.53], "Zr74": [5.48, 7.71, 4.08], "Zr75": [2.1, 3.29, 6.04], "Zr76": [3.45, 6.35, 6.39], "Zr77": [9.7, 1.86, 10.3], "Zr78": [2.2, 3.52, 9.95], "Zr79": [5.98, 2.73, 10.94], "Zr80": [10.01, 8.99, 7.95], "Zr81": [4.66, 10.47, 6.44], "Zr82": [8.51, 6.56, 3.11], "Zr83": [-0.11, 6.03, 6.3], "Zr84": [7.44, 0.43, 2.96], "Zr85": [0.94, 1.93, 1.68], "Zr86": [8.24, 5.58, 8.99], "Zr87": [4.92, 5.52, 9.45], "Zr88": [8.14, 9.26, 0.3], "Zr89": [8.09, 9.03, 5.37], "Zr90": [9.41, 3.56, 3.41], "Zr91": [4.7, 10.61, 1.38], "Zr92": [6.38, 8.25, 8.31], "Zr93": [7.22, 0.53, 8.55], "Zr94": [1.25, 6.65, 9.27], "Zr95": [5.25, 2.88, 7.09], "Zr96": [7.05, 5.39, 6.02], "Zr97": [2.51, 9.1, 3.61], "Zr98": [10.63, 8.91, 2.32], "Zr99": [10.33, 5.08, 0.46], "Zr100": [10.6, 0.93, 4.9], "Zr101": [3.9, 0.38, 9.58], "Zr102": [9.94, 3.18, 7.4], "Zr103": [0.9, 9.53, 11.03], "Zr104": [3.56, 7.54, 0.77], "Zr105": [1.12, 0.43, 8.23], "Zr106": [6.09, 3.96, 3.24], "Zr107": [1.28, 5.77, 3.23], "Zr108": [3.61, 1.68, 3.81], "K109": [8.63, 1.64, 0.92]}}, "gap_in_hse06_ev": 5.35, "gap_in_r2scan_ev": 4.2, "levels": [{"charges": "+1/0", "above_valence_edge_in_hse06_ev": 4.76, "below_conduction_edge_in_hse06_ev": 0.58, "above_valence_edge_in_r2scan_ev": 3.88, "notes_on_hse06": ["Here a carrier lies mainly on the film's atoms beyond the defect's first neighbours at charge 0, in a trap that the film has anyway or that the defect made."]}], "states_in_hse06": [{"charge": "+1", "unpaired_electrons": 0, "lowest_of_the_charges_tried_at_fermi_levels": "below 4.76 eV", "formation_energy_in_r2scan_ev": -1.75, "correction_included_in_hse06_ev": 0.28, "bonds_of_the_added_K": "O at 2.35, O at 2.38, O at 2.41, O at 2.59, O at 2.60, O at 2.81, O at 2.93, O at 2.94, O at 2.98 Å", "unpaired_electrons_tried_in_either_method": [0], "starts": {"HSE06": 1, "r²SCAN": 6}, "largest_force_ev_per_angstrom": 0.022, "relaxed_positions_of_atoms_that_moved_over_0.15_angstrom": {"O5": [4.32, 3.49, 3.52], "O10": [7.69, 1.53, 10.35], "O18": [6.27, 3.67, 1.16], "O32": [1.78, 2.53, 4.19], "O42": [6.66, 9.33, 3.9], "O45": [7.63, 2.37, 3.32], "O57": [10.26, 3.12, 0.18], "O64": [8.78, 10.74, 4.82], "Zr77": [9.76, 1.87, 10.1], "Zr79": [5.9, 2.75, 10.8], "Zr84": [7.3, 0.25, 3.14], "Zr89": [8.07, 8.88, 5.47], "Zr90": [9.51, 3.6, 3.55], "K109": [8.46, 1.91, 1.16]}}, {"charge": "0", "unpaired_electrons": 1, "carriers": "some trapped elsewhere in the film", "lowest_of_the_charges_tried_at_fermi_levels": "above 4.76 eV", "formation_energy_in_r2scan_ev": 2.13, "bonds_of_the_added_K": "O at 2.35, O at 2.39, O at 2.42, O at 2.59, O at 2.61, O at 2.79, O at 2.79, O at 2.94, O at 2.98 Å", "atoms_with_most_spin": [{"atom": "Zr82", "spin": 0.38, "from_the_added_atom_angstrom": 4.9, "bonds": "O at 2.05, O at 2.15, O at 2.16, O at 2.21, O at 2.30, O at 2.35, O at 2.37, O at 2.41 Å"}, {"atom": "Zr90", "spin": 0.13, "from_the_added_atom_angstrom": 3.1, "bonds": "O at 2.02, O at 2.05, O at 2.10, O at 2.19, O at 2.27, O at 2.30, O at 2.34 Å"}, {"atom": "Zr73", "spin": 0.1, "from_the_added_atom_angstrom": 4.0, "bonds": "O at 2.10, O at 2.11, O at 2.20, O at 2.21, O at 2.23, O at 2.26, O at 2.29, O at 2.53 Å"}], "unpaired_electrons_tried_in_either_method": [1], "starts": {"HSE06": 2, "r²SCAN": 13}, "largest_force_ev_per_angstrom": 0.026, "relaxed_positions_of_atoms_that_moved_over_0.15_angstrom": {"O10": [7.68, 1.52, 10.36], "O18": [6.19, 3.64, 1.19], "O32": [1.74, 2.5, 4.21], "O42": [6.65, 9.33, 3.9], "O45": [7.58, 2.34, 3.34], "O48": [8.6, 4.72, 1.73], "O53": [5.3, 0.91, 3.01], "O57": [10.29, 3.12, 0.17], "O64": [8.79, 10.75, 4.81], "Zr74": [5.49, 7.56, 4.01], "Zr77": [9.75, 1.86, 10.1], "Zr79": [5.89, 2.75, 10.82], "Zr84": [7.29, 0.27, 3.15], "Zr89": [8.07, 8.87, 5.44], "Zr90": [9.5, 3.67, 3.53], "K109": [8.44, 1.98, 1.17]}}]}